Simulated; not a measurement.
{"material": "amorphous Si₀.₉Nb₀.₁O₂.₀₅ on Si", "family": "amorphous insulators on silicon, germanium and other cubic channels", "design": {"channel": "Si", "host": "Si", "guest": "Nb", "share": 0.1, "nitrogen": 0}, "what": "one cell of amorphous Si₀.₉Nb₀.₁O₂.₀₅", "formula": "Nb4O76Si33", "method": "Quenched from the melt with the learned potential PET-MAD, which also gave the vibrations, and relaxed with its cell in r²SCAN (our DFT code). The gap with vibrations is from one snapshot, so its difference from the gap at rest is noisy. A gap is at Γ. It passes over one filled level for every 20 anions, and up to as many empty ones that are spread over fewer than ten atoms. The optical permittivity is from r²SCAN in VASP.", "check_against_measurements": {"summary": "This method failed its check, against internal photoemission from one group on 12 channels and photoemission from seven groups on silicon. Between channels, a change in the insulator's conduction edge over the channel's valence edge was 0.68 eV off (root mean square), where 0.5 was allowed and predicting no change gives 0.70. A change of insulator was 0.69 eV off for electrons, against 0.64, and 0.87 for holes, against 0.92. Without silica, both were about twice as far off as predicting no change. Against internal photoemission, the conduction edges of insulators other than silica lay 0.5 eV too low on silicon, on average, and 0.5 eV too high on germanium. Barriers for holes were 0.7 eV too high on average, and Al₂O₃'s and HfO₂'s on silicon 0.9 to 2.3 eV too high. Nine of the alloy channels weren't compared, SiGe among them. The channel's gap, which the barrier for electrons subtracts, is unchecked, as are the density, the permittivity and the bonds.", "properties": {}}, "caveats": ["By our own rule, a cell is partly crystallised if its cations' strongest Bragg peak is over half a perfect crystal's. Glassy ones have 0.15 to 0.4 of it, and some lie between.", "The hybrid's gaps of these glasses can miss those of real films by about 2 eV either way. Silica's is 9.9 eV against a measured 8.9 (Afanas'ev and Stesmans, 2000)."], "quench_ps": 13.8, "partly_crystallised": false, "density_g_cm3": 2.423, "optical_permittivity_zz": 2.279, "gap_ev": {"r2scan": 4.71, "hse06": 5.885, "dielectric_dependent_pbe0": 8.569, "dielectric_dependent_pbe0_with_vibrations": 8.619}, "cations": {"Nb": {"anions_around": 5.25, "median_bond_angstrom": 1.914}, "Si": {"anions_around": 4.0, "median_bond_angstrom": 1.619}}, "largest_force_left_ev_angstrom": 0.021, "structure_from_learned_potential": {"lattice_angstrom": [[11.991, 0.0, 0.0], [0.0, 11.991, 0.0], [0.0, 0.0, 11.991]], "sites_fractional": [["O", 0.6246, 0.7091, 0.3814], ["Nb", 0.8959, 0.1751, 0.5393], ["Si", 0.7611, 0.1253, 0.3208], ["O", 0.7708, 0.2448, 0.0792], ["O", 0.5427, 0.2581, 0.0927], ["O", 0.3777, 0.993, 0.7713], ["Si", 0.5814, 0.9506, 0.0568], ["O", 0.9059, 0.5742, 0.6874], ["O", 0.957, 0.5358, 0.4226], ["Si", 0.7764, 0.5719, 0.7141], ["O", 0.9858, 0.0846, 0.4359], ["O", 0.2493, 0.6627, 0.9348], ["Si", 0.4818, 0.3012, 0.4584], ["Si", 0.9738, 0.6854, 0.981], ["Si", 0.1229, 0.7485, 0.6768], ["O", 0.6134, 0.8243, 0.5805], ["O", 0.7803, 0.996, 0.2858], ["O", 0.3949, 0.5832, 0.3088], ["O", 0.3721, 0.1975, 0.7021], ["O", 0.593, 0.4192, 0.9646], ["O", 0.6706, 0.6966, 0.1566], ["O", 0.1902, 0.0648, 0.6825], ["Si", 0.7551, 0.7688, 0.0796], ["O", 0.6333, 0.3492, 0.7544], ["O", 0.7615, 0.9889, 0.6314], ["O", 0.5132, 0.6025, 0.5888], ["O", 0.21, 0.7146, 0.3519], ["O", 0.7634, 0.1442, 0.4517], ["Si", 0.4961, 0.3747, 0.0468], ["Si", 0.0643, 0.028, 0.3406], ["O", 0.8428, 0.843, 0.1484], ["O", 0.7197, 0.6944, 0.7002], ["O", 0.1812, 0.3628, 0.9096], ["Si", 0.4524, 0.5508, 0.7002], ["Si", 0.0716, 0.0894, 0.7438], ["O", 0.0948, 0.3468, 0.2851], ["O", 0.0055, 0.8073, 0.9325], ["Si", 0.3377, 0.319, 0.6516], ["Si", 0.3205, 0.6932, 0.2769], ["O", 0.5267, 0.9497, 0.408], ["Nb", 0.057, 0.4138, 0.4242], ["Si", 0.4616, 0.9193, 0.8449], ["O", 0.1258, 0.1292, 0.2693], ["O", 0.8818, 0.0586, 0.0977], ["O", 0.5324, 0.9282, 0.18], ["O", 0.9675, 0.1044, 0.6582], ["O", 0.0289, 0.4153, 0.764], ["Si", 0.8838, 0.1902, 0.1323], ["O", 0.6463, 0.0681, 0.0571], ["O", 0.9948, 0.9566, 0.25], ["Si", 0.2482, 0.3709, 0.0247], ["Si", 0.4357, 0.05, 0.436], ["O", 0.3661, 0.0355, 0.5513], ["O", 0.4696, 0.4617, 0.1451], ["O", 0.3774, 0.3559, 0.9869], ["Si", 0.1269, 0.3285, 0.7933], ["Si", 0.8964, 0.656, 0.4076], ["O", 0.2187, 0.7955, 0.7598], ["Si", 0.6849, 0.6426, 0.2786], ["Si", 0.8745, 0.9629, 0.1941], ["O", 0.3675, 0.0198, 0.3187], ["Si", 0.0131, 0.548, 0.7629], ["O", 0.5876, 0.336, 0.5358], ["O", 0.1758, 0.4616, 0.4854], ["O", 0.2781, 0.687, 0.1492], ["O", 0.3482, 0.6249, 0.7385], ["O", 0.7921, 0.2792, 0.6154], ["O", 0.9903, 0.5899, 0.8879], ["O", 0.033, 0.9927, 0.8285], ["O", 0.4026, 0.7979, 0.2913], ["O", 0.4938, 0.1705, 0.4306], ["Si", 0.4589, 0.9186, 0.2917], ["Si", 0.6284, 0.454, 0.8414], ["O", 0.0796, 0.2046, 0.8116], ["O", 0.806, 0.6834, 0.504], ["O", 0.3614, 0.3135, 0.5192], ["O", 0.8189, 0.6392, 0.2968], ["O", 0.9942, 0.7498, 0.3964], ["Si", 0.1222, 0.7928, 0.4197], ["O", 0.7503, 0.5145, 0.834], ["Si", 0.1118, 0.2449, 0.1975], ["Nb", 0.7132, 0.8797, 0.71], ["O", 0.22, 0.4926, 0.0754], ["Si", 0.3074, 0.7181, 0.8263], ["O", 0.6685, 0.853, 0.0162], ["Si", 0.6521, 0.1872, 0.1185], ["O", 0.0047, 0.2439, 0.1111], ["O", 0.2097, 0.3348, 0.6874], ["O", 0.8408, 0.6864, 0.0129], ["O", 0.8664, 0.1968, 0.2679], ["Si", 0.2029, 0.6251, 0.0568], ["O", 0.653, 0.1705, 0.2535], ["O", 0.1519, 0.7731, 0.5496], ["Si", 0.9686, 0.8748, 0.8221], ["O", 0.1131, 0.6155, 0.7034], ["O", 0.1386, 0.9263, 0.3945], ["O", 0.4106, 0.4232, 0.6933], ["O", 0.8337, 0.8763, 0.8167], ["O", 0.7169, 0.4938, 0.6159], ["O", 0.0072, 0.8104, 0.7089], ["O", 0.6185, 0.5253, 0.285], ["Nb", 0.6436, 0.6862, 0.5374], ["O", 0.4782, 0.9628, 0.9709], ["O", 0.585, 0.9233, 0.7886], ["Si", 0.3262, 0.0723, 0.6759], ["O", 0.0705, 0.6573, 0.0728], ["O", 0.414, 0.7939, 0.857], ["O", 0.4756, 0.3782, 0.3489], ["Si", 0.6839, 0.358, 0.6276], ["O", 0.5429, 0.55, 0.7998], ["O", 0.9888, 0.2973, 0.5099], ["Si", 0.4875, 0.4896, 0.2751], ["O", 0.2161, 0.2759, 0.1165]]}, "structure_after_r2scan": {"lattice_angstrom": [[11.803, -0.03, 0.39], [-0.03, 11.826, 0.23], [0.39, 0.23, 12.364]], "sites_fractional": [["O", 0.6208, 0.7093, 0.3899], ["Nb", 0.8741, 0.143, 0.5417], ["Si", 0.7504, 0.1071, 0.3263], ["O", 0.7719, 0.2583, 0.0997], ["O", 0.5385, 0.2582, 0.1124], ["O", 0.3888, 0.9988, 0.765], ["Si", 0.581, 0.9672, 0.0466], ["O", 0.9169, 0.569, 0.6834], ["O", 0.948, 0.5263, 0.3992], ["Si", 0.7822, 0.5637, 0.7029], ["O", 0.9689, 0.0559, 0.4376], ["O", 0.2408, 0.6786, 0.9414], ["Si", 0.4838, 0.3094, 0.4568], ["Si", 0.9648, 0.6816, 0.9804], ["Si", 0.1323, 0.7464, 0.6775], ["O", 0.6341, 0.8394, 0.5753], ["O", 0.7823, 0.982, 0.2827], ["O", 0.4014, 0.59, 0.2959], ["O", 0.3824, 0.1987, 0.683], ["O", 0.6039, 0.4023, 0.9624], ["O", 0.6681, 0.7334, 0.1731], ["O", 0.1962, 0.0659, 0.6861], ["Si", 0.7549, 0.7863, 0.0777], ["O", 0.6235, 0.3412, 0.7525], ["O", 0.7943, 0.9936, 0.6335], ["O", 0.5175, 0.6118, 0.6047], ["O", 0.212, 0.7038, 0.3573], ["O", 0.7423, 0.1145, 0.4544], ["Si", 0.5018, 0.3735, 0.0523], ["Si", 0.0581, 0.0162, 0.3411], ["O", 0.8551, 0.8611, 0.1207], ["O", 0.7251, 0.6903, 0.6923], ["O", 0.1911, 0.3497, 0.913], ["Si", 0.4537, 0.5507, 0.7133], ["Si", 0.0706, 0.0941, 0.7402], ["O", 0.1214, 0.347, 0.2972], ["O", 0.0044, 0.8036, 0.9265], ["Si", 0.3395, 0.3246, 0.6481], ["Si", 0.317, 0.6944, 0.2682], ["O", 0.5219, 0.95, 0.3895], ["Nb", 0.0401, 0.3982, 0.4247], ["Si", 0.4685, 0.9272, 0.841], ["O", 0.1167, 0.1271, 0.2744], ["O", 0.8994, 0.0777, 0.1093], ["O", 0.5173, 0.9513, 0.1656], ["O", 0.9834, 0.1221, 0.6483], ["O", 0.0294, 0.4124, 0.786], ["Si", 0.8846, 0.2056, 0.1516], ["O", 0.6543, 0.0823, 0.049], ["O", 0.9996, 0.9451, 0.2493], ["Si", 0.2503, 0.3679, 0.024], ["Si", 0.4343, 0.0523, 0.4307], ["O", 0.3706, 0.0266, 0.5497], ["O", 0.4834, 0.4685, 0.1412], ["O", 0.3853, 0.3612, 0.9935], ["Si", 0.1291, 0.3238, 0.8052], ["Si", 0.898, 0.6524, 0.4001], ["O", 0.2256, 0.7997, 0.753], ["Si", 0.6879, 0.6604, 0.2818], ["Si", 0.8846, 0.9662, 0.1901], ["O", 0.3604, 0.033, 0.3223], ["Si", 0.0128, 0.5456, 0.769], ["O", 0.5859, 0.3395, 0.5344], ["O", 0.1347, 0.4377, 0.5148], ["O", 0.2624, 0.6817, 0.152], ["O", 0.3498, 0.6246, 0.7577], ["O", 0.7723, 0.2514, 0.6159], ["O", 0.9752, 0.5905, 0.887], ["O", 0.0189, 0.9922, 0.8181], ["O", 0.3896, 0.8095, 0.2727], ["O", 0.4891, 0.1768, 0.4312], ["Si", 0.4481, 0.9311, 0.2809], ["Si", 0.6286, 0.442, 0.8386], ["O", 0.0779, 0.1982, 0.8196], ["O", 0.8044, 0.6696, 0.4995], ["O", 0.361, 0.3344, 0.5178], ["O", 0.8237, 0.6633, 0.2936], ["O", 0.998, 0.7446, 0.4076], ["Si", 0.1271, 0.7857, 0.4255], ["O", 0.7522, 0.5032, 0.8213], ["Si", 0.116, 0.2496, 0.209], ["Nb", 0.7257, 0.8765, 0.7034], ["O", 0.2138, 0.4908, 0.0669], ["Si", 0.3065, 0.7268, 0.831], ["O", 0.6677, 0.8654, 0.0119], ["Si", 0.6522, 0.1882, 0.1284], ["O", 0.0038, 0.2718, 0.1383], ["O", 0.2117, 0.3331, 0.6967], ["O", 0.8295, 0.6874, 0.019], ["O", 0.8548, 0.1929, 0.2818], ["Si", 0.1931, 0.6257, 0.0585], ["O", 0.645, 0.149, 0.2562], ["O", 0.1601, 0.7674, 0.5501], ["Si", 0.9668, 0.8677, 0.8178], ["O", 0.1225, 0.6132, 0.7145], ["O", 0.1412, 0.9198, 0.3917], ["O", 0.4113, 0.4251, 0.6943], ["O", 0.8296, 0.859, 0.8145], ["O", 0.7267, 0.4816, 0.6141], ["O", 0.0123, 0.8069, 0.708], ["O", 0.6286, 0.5385, 0.2733], ["Nb", 0.646, 0.6943, 0.5385], ["O", 0.4864, 0.9793, 0.9574], ["O", 0.5957, 0.9223, 0.7809], ["Si", 0.3333, 0.072, 0.6697], ["O", 0.0561, 0.6497, 0.0704], ["O", 0.4138, 0.8024, 0.8601], ["O", 0.488, 0.3856, 0.3459], ["Si", 0.6776, 0.348, 0.6267], ["O", 0.5403, 0.5407, 0.8085], ["O", 0.9495, 0.276, 0.4814], ["Si", 0.4979, 0.4964, 0.2661], ["O", 0.22, 0.2706, 0.1179]]}, "run_times": ["r²SCAN and HSE06 on the channel's crystal in our DFT code (8 atoms): 26 s on 16 vCPUs (Intel Xeon).", "melt, quench and vibrations of the glass with PET-MAD, 6 runs (113 atoms): 2,603 to 3,051 s each on 4 vCPUs (AMD EPYC).", "r²SCAN relaxation of the glass in our DFT code, 6 runs (113 atoms): 96 to 999 s each on 16 vCPUs (AMD EPYC, Intel Xeon).", "levels of the glass in our DFT code, once with HSE06 and twice with dielectric-dependent PBE0, 6 runs (113 atoms): 192 to 512 s each on 16 vCPUs (AMD EPYC, Intel Xeon).", "melt and quench of the insulator on the channel with PET-MAD, 10 runs (229 atoms): 952 to 2,413 s each on 16 vCPUs (AMD EPYC).", "r²SCAN relaxation of the stack in our DFT code, 10 runs (229 atoms): 85 to 433 s each on 16 vCPUs (AMD EPYC, Intel Xeon)."]}